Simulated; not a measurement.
{"property": "hyperfine couplings of a paramagnetic defect, as ESR and ENDOR would see them", "host": "wurtzite ZnO", "formula": "ZnO", "defect": "Co on a site of Zn", "symbol": "Co_Zn", "charge": 0, "spin_S": "3/2", "method": "Every coupling is calculated by DFT, and not measured, in the plane-wave PAW program VASP 6.6.1 (a patched build), with the tensors as in Szász, Hornos, Marsman and Gali (Phys. Rev. B 88, 075202). Each is under its method's name: the screened hybrid HSE06; DD-PBE0, an unscreened hybrid with a share of 1/ε∞ = 0.229 of exact exchange (with ε∞ from r²SCAN in our DFT code); the meta-GGA r²SCAN; or the GGA PBEsol. With less exact exchange a trapped carrier tends to spread further. The cell has 140 sites, on r²SCAN's lattice from our DFT code, with the Γ point alone, a cutoff of 400 eV and the PAW files Co_pv, O and Zn_GW. The starting structure and the spin came from an earlier search over sites, shapes and spins, in r²SCAN and HSE06 in our DFT code. HSE06 relaxed it at that spin, aiming at forces under 0.05 eV/Å. Each method was then made self-consistent at that one structure and spin, from HSE06's orbitals. To show the one k-point's error, which is probably smaller in the hybrids, PBEsol was also run on a 2×2×2 Monkhorst–Pack mesh. The contact term includes VASP's perturbative term for the core's polarisation at Co and O, which VASP finds with a GGA's potential in every method. It leaves out the frozen core's polarisation at Zn. No zero-field splitting is given, since this method can't give one for spins on heavier atoms or on separate anions. The calculation is scalar-relativistic, with no spin–orbit coupling, and so has no g shift and no orbital term. It has no vibrations either. Nuclear spins, moments and abundances are from EasySpin's table, after Stone (IAEA INDC(NDS)-0658 and 0650). For Zn the quadrupole moment is from Stone's later table (INDC(NDS)-0833).", "lab_check": "For transition-metal guests' own nuclei, the method missed its check against 28 measured couplings: HSE06's median error in a coupling's size was 39%, with 8 within 30%. DD-PBE0's was 39%, r²SCAN's 51% and PBEsol's 48%. Even the 16 d³ and d⁵ ions of V to Fe, which have little orbital moment, were all too small in size in HSE06, by 30 to 57%. The 5 d⁷ and d⁸ ions of Co, Ni and Cu, whose orbital term is left out, were all too large, by 15 to 216%. For nuclei other than transition-metal guests' own, the method passed its check against 73 measured couplings of 45 centres: HSE06's median error in a coupling's size was 7%, with 65 within 30%. DD-PBE0's was 7%, r²SCAN's 10% and PBEsol's 19%. HSE06's median error in 16 measured quadrupole couplings' sizes was 8%, and 58 of 71 centres had the point group of their source's model. Signs weren't checked, and many of the measured values were read from abstracts or from others' tables. Another 8 measured centres have no finished calculation. This centre was among the measured ones, and HSE06's error in size was +216% for the coupling of Co that it puts at 152 MHz.", "known_error": "In tests in HSE06 on a few centres, the largest coupling of the atom with the most spin changed by up to 7% in a cell twice as large (5 centres, in SiC, AlN, Si₃N₄ and HfO₂), by up to 3% with a higher cutoff and finer grids (9 centres), and by under 1% when relaxed further (10). In the first two of those tests, weaker couplings changed by up to 11% and 6%. All of those were at the Γ point. For five more centres in smaller cells of InGaZnO₄, In₂O₃ and ZnO, three of them at a mean-value point, the higher cutoff and finer grids changed none by over 4%. In narrower gaps the spin reaches further, and the errors are larger: for Se⁺ in Si, in PBEsol, 512 sites on a mesh changed the nearest Si's coupling by about 20%, and a weaker one by over a factor of two. Each PAW file was tested on a few small radicals or free ions, against all-electron X2C in PySCF in the same functional, with the coupling's operator by our own code. Each isotope below has VASP's error in a for the worst test with s-like spin, and for the worst with pure p or d spin, whose a comes from polarisation alone, where there was such a test. Those errors are percentages of the all-electron HSE06 value, and a positive one lies on the side away from zero. With p or d spin, much of r²SCAN's and PBEsol's difference from HSE06 in a is this error in the core's treatment, so b and the atoms' spins compare the functionals more fairly. The field gradients weren't tested in that way. Quadrupole couplings of B, Zn, Ga, Ge and In may be somewhat off. Searching 47 defects again, with three times the random moves, found a state that was over 0.1 eV lower at 5 of their 154 stable charges (3%), all in oxides.", "definitions": "Couplings are for H = S·A·I, with the state's whole spin S, and include the sign of the isotope's magnetic moment. The isotropic part a is the contact term. The axial part b is half of the dipolar principal value of largest size, so an axial tensor has a + 2b along its axis and a − b across it. At g = 2, 28.0 MHz splits a line by 1 mT. Vzz is the electric field gradient's principal value of largest size, and η is |Vxx − Vyy|/|Vzz|. In the methods other than HSE06, b and Vzz are from the principal values whose axes lie nearest to HSE06's. An atom's spin is the net spin, in electrons, of all the space that is nearer to it than to any other atom, so a vacancy's is shared among its neighbours. The parts by angular momentum are those within its PAW sphere, which misses much of a diffuse orbital and can take in some of a neighbour's. Places are in Å from the defect's middle. They and the axes are in the Cartesian frame of the primitive cell below. A small v is a vacancy.", "notes": ["In PBEsol and PBEsol on the mesh a level is partly filled, or a filled one lies above an empty one, so there the state isn't a gapped ground state at this spin.", "Spin lies in the d shell of Co. Except in high-spin d⁵ and octahedral d³, the missing orbital term can change its couplings by up to a factor of three, or even their sign."], "structure_in_HSE06": {"in_words": "One Co lies on a 4-fold site of Zn, with 4 O at 1.97 to 1.99 Å.", "atoms_as_element_x_y_z_spin": ["Co 0.00 0.00 0.00 2.73", "O -1.62 -0.94 -0.62 0.06", "O 0.00 1.87 -0.62 0.06", "O 1.62 -0.94 -0.62 0.06", "O 0.00 0.00 1.99 0.06"]}, "spin_on_all_atoms_by_element": {"HSE06": {"Co": 2.73, "O": 0.25, "Zn": 0.02}, "DD-PBE0": {"Co": 2.72, "O": 0.26, "Zn": 0.02}, "r²SCAN": {"Co": 2.65, "O": 0.32, "Zn": 0.03}, "PBEsol": {"Co": 2.68, "O": 0.43, "Zn": -0.11}, "PBEsol on the mesh": {"Co": 2.59, "O": 0.39, "Zn": 0.02}}, "isotopes": {"⁵⁹Co": {"I": "7/2", "γ/2π_MHz/T": 10.077, "Q_barn": 0.42, "natural_abundance_percent": 100.0, "tests_on_radicals": {"with pure d spin": {"all_electron_a_in_HSE06_MHz": -307, "VASP's_error_percent": {"HSE06": 6, "r²SCAN": 34, "PBEsol": 7}}}}, "¹⁷O": {"I": "5/2", "γ/2π_MHz/T": -5.774, "Q_barn": -0.0256, "natural_abundance_percent": 0.038, "tests_on_radicals": {"with s-like spin": {"all_electron_a_in_HSE06_MHz": -275, "VASP's_error_percent": {"HSE06": 3, "r²SCAN": 15, "PBEsol": 6}}, "with pure p spin": {"all_electron_a_in_HSE06_MHz": -58.8, "VASP's_error_percent": {"HSE06": 5, "r²SCAN": 69, "PBEsol": 19}}, "VASP's_error_in_b_in_HSE06_percent": 2}}, "⁶⁷Zn": {"I": "5/2", "γ/2π_MHz/T": 2.669, "Q_barn": 0.122, "natural_abundance_percent": 4.1, "tests_on_radicals": {"with s-like spin": {"all_electron_a_in_HSE06_MHz": 577, "VASP's_error_percent": {"HSE06": -2, "r²SCAN": -1, "PBEsol": 0}}, "VASP's_error_in_b_in_HSE06_percent": 3}}}, "about_the_shells": "No symmetry was imposed on the runs. The approximate point group has those of the crystal's operations that keep the nearby atoms within 0.07 Å (0.2 Å in a flexible network, if its bonds match), and the main spins and their couplings within 15%, in HSE06 or on a mesh if one was run. Spins and tensors are averaged over it, since the supercell and its k-point often have less symmetry than the defect. Where they split like nuclei by more than that, the group found is too low. A shell is the nuclei of one element that lie about as far from the defect's middle and whose principal values match within about 5% of the largest, by symmetry or by chance. Its values are their mean, and its place, neighbours and axis are those of one of them. Only the defect's own atoms, those with the most spin and the most strongly coupled are given, and none that lies nearly as close to the defect's image in the next cell. The values are for one frozen structure, whose spin can be gathered on fewer atoms than ESR finds. A real centre that hops or tunnels between like distortions shows their average, and one on another of the host's sites may differ.", "approximate_point_group": "C3v", "shells": [{"nucleus": "⁵⁹Co", "count": 1, "role": "the defect's own and the one with the most spin in HSE06", "place_Å": "0.00 0.00 0.00", "neighbours": "4 O at 1.97 to 1.99 Å", "spin_on_each_atom": {"HSE06": 2.73, "DD-PBE0": 2.719, "r²SCAN": 2.65, "PBEsol": 2.676, "PBEsol on the mesh": 2.587}, "spin_in_its_sphere_in_HSE06": {"s": 0.009, "p": 0.047, "d": 2.628}, "isotropic_a_MHz": {"HSE06": -146, "DD-PBE0": -145, "r²SCAN": -125, "PBEsol": -134, "PBEsol on the mesh": -121}, "core's_part_of_a_in_HSE06_MHz": -228, "axial_b_MHz": {"HSE06": -3.3, "DD-PBE0": -3.31, "r²SCAN": -3.31, "PBEsol": -3.25, "PBEsol on the mesh": -3.65}, "principal_values_in_HSE06_MHz": [-152, -143, -143], "axis_of_b_in_HSE06": "0.00 0.00 1.00", "quadrupole_coupling_eQVzz/h_MHz": {"HSE06": -4.49, "DD-PBE0": -4.58, "r²SCAN": -4.41, "PBEsol": -5.09, "PBEsol on the mesh": -6.49}, "η_in_HSE06": 0.0}, {"nucleus": "¹⁷O", "count": 4, "place_Å": "0.00 0.00 1.99", "from_the_nearest_atom_with_the_most_spin_Å": 1.99, "neighbours": "3 Zn at 1.97 Å and 1 Co at 1.99 Å", "spin_on_each_atom": {"HSE06": 0.059, "DD-PBE0": 0.061, "r²SCAN": 0.074, "PBEsol": 0.123, "PBEsol on the mesh": 0.099}, "spin_in_its_sphere_in_HSE06": {"s": 0.004, "p": 0.041}, "isotropic_a_MHz": {"HSE06": -12.2, "DD-PBE0": -12.3, "r²SCAN": -14.5, "PBEsol": -10.1, "PBEsol on the mesh": -12.5}, "core's_part_of_a_in_HSE06_MHz": 2.34, "axial_b_MHz": {"HSE06": -2.23, "DD-PBE0": -2.28, "r²SCAN": -2.62, "PBEsol": -3.73, "PBEsol on the mesh": -3.21}, "principal_values_in_HSE06_MHz": [-16.7, -10.1, -9.82], "axis_of_b_in_HSE06": "0.00 0.00 1.00", "quadrupole_coupling_eQVzz/h_MHz": {"HSE06": 0.42, "DD-PBE0": 0.4, "r²SCAN": 0.3, "PBEsol": -0.31, "PBEsol on the mesh": -0.05}, "η_in_HSE06": 0.3}, {"nucleus": "¹⁷O", "count": 1, "place_Å": "0.00 0.00 -3.22", "from_the_nearest_atom_with_the_most_spin_Å": 3.22, "neighbours": "4 Zn at 1.97 to 1.98 Å", "spin_on_each_atom": {"HSE06": 0.002, "DD-PBE0": 0.002, "r²SCAN": 0.002, "PBEsol": 0.0, "PBEsol on the mesh": 0.001}, "spin_in_its_sphere_in_HSE06": {"p": 0.001}, "isotropic_a_MHz": {"HSE06": -0.08, "DD-PBE0": -0.09, "r²SCAN": -0.15, "PBEsol": 2.89, "PBEsol on the mesh": 0.52}, "core's_part_of_a_in_HSE06_MHz": 0.04, "axial_b_MHz": {"HSE06": -0.36, "DD-PBE0": -0.36, "r²SCAN": -0.36, "PBEsol": -0.31, "PBEsol on the mesh": -0.35}, "principal_values_in_HSE06_MHz": [-0.8, 0.28, 0.28], "axis_of_b_in_HSE06": "0.00 0.00 1.00", "quadrupole_coupling_eQVzz/h_MHz": {"HSE06": 0.06, "DD-PBE0": 0.07, "r²SCAN": 0.07, "PBEsol": 0.06, "PBEsol on the mesh": 0.11}}, {"nucleus": "¹⁷O", "count": 9, "place_Å": "3.24 -3.74 -0.62", "from_the_nearest_atom_with_the_most_spin_Å": 4.98, "neighbours": "4 Zn at 1.97 to 1.98 Å", "spin_on_each_atom": {"HSE06": 0.001, "DD-PBE0": 0.001, "r²SCAN": 0.002, "PBEsol": 0.002, "PBEsol on the mesh": 0.002}, "spin_in_its_sphere_in_HSE06": {"p": 0.001}, "isotropic_a_MHz": {"HSE06": -0.4, "DD-PBE0": -0.42, "r²SCAN": -0.6, "PBEsol": 2.15, "PBEsol on the mesh": -0.25}, "core's_part_of_a_in_HSE06_MHz": 0.05, "axial_b_MHz": {"HSE06": -0.14, "DD-PBE0": -0.15, "r²SCAN": -0.18, "PBEsol": -0.3, "PBEsol on the mesh": -0.22}, "principal_values_in_HSE06_MHz": [-0.69, -0.26, -0.25], "axis_of_b_in_HSE06": "-0.63 0.77 0.12", "quadrupole_coupling_eQVzz/h_MHz": {"HSE06": 0.07, "DD-PBE0": 0.07, "r²SCAN": 0.07, "PBEsol": 0.11, "PBEsol on the mesh": 0.1}}, {"nucleus": "⁶⁷Zn", "count": 3, "place_Å": "0.00 1.87 2.61", "from_the_nearest_atom_with_the_most_spin_Å": 3.21, "neighbours": "4 O at 1.97 to 1.98 Å", "spin_on_each_atom": {"HSE06": 0.002, "DD-PBE0": 0.002, "r²SCAN": 0.002, "PBEsol": 0.002, "PBEsol on the mesh": 0.003}, "spin_in_its_sphere_in_HSE06": {"d": 0.001}, "isotropic_a_MHz": {"HSE06": 0.36, "DD-PBE0": 0.39, "r²SCAN": 0.53, "PBEsol": -1.69, "PBEsol on the mesh": 0.36}, "axial_b_MHz": {"HSE06": 0.15, "DD-PBE0": 0.15, "r²SCAN": 0.16, "PBEsol": 0.25, "PBEsol on the mesh": 0.19}, "principal_values_in_HSE06_MHz": [0.66, 0.3, 0.13], "axis_of_b_in_HSE06": "0.00 0.70 0.71", "quadrupole_coupling_eQVzz/h_MHz": {"HSE06": 1.68, "DD-PBE0": 1.67, "r²SCAN": 1.64, "PBEsol": 1.5, "PBEsol on the mesh": 1.51}, "η_in_HSE06": 0.1}], "agreement_between_methods": {"about": "Each is against HSE06. The overlap is 1 − Σ|s − s′|/Σ(|s| + |s′|) over all atoms, and is 1 where their spins are the same. The counts and the mean are over the shells above that have a principal value of 5 MHz or more in HSE06, and the mean is of the changes' sizes, in the principal value whose axis lies nearest to that of HSE06's largest. DD-PBE0 has nearly HSE06's share of exact exchange in this host, so their agreement is little test.", "DD-PBE0": {"overlap_of_the_atoms'_spins": 1.0, "shells_with_the_same_sign_of_a": "2 of 2", "same_strongest_shell": true, "mean_change_in_the_largest_principal_value_percent": 1}, "r²SCAN": {"overlap_of_the_atoms'_spins": 0.97, "shells_with_the_same_sign_of_a": "2 of 2", "same_strongest_shell": true, "mean_change_in_the_largest_principal_value_percent": 16}, "PBEsol": {"overlap_of_the_atoms'_spins": 0.91, "shells_with_the_same_sign_of_a": "2 of 2", "same_strongest_shell": true, "mean_change_in_the_largest_principal_value_percent": 6}}, "host_crystal": {"space_group": "P6_3mc", "primitive_cell_Å": ["3.2354 0.0000 0.0000", "-1.6177 2.8020 0.0000", "0.0000 0.0000 5.2115"], "supercell_matrix": [[2, 4, -1], [1, -3, -1], [-4, -3, -1]], "nearest_image_Å": 12.4}, "run_times": ["a rough start in PBEsol or PBEsol+U, an HSE06 relaxation, and the couplings in HSE06 and then in the three other methods, and in PBEsol on a mesh, in VASP (140 atoms): 5,420 s on 32 vCPUs (Intel Xeon)."]}